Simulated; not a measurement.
{"formula": "Cs2AgBiCl6", "space_group": "Fm-3m", "property": "relaxed structure and ground state", "method": {"name": "AM05", "program": "VASP 6.6.1", "in_general": "The crystal is relaxed with density functional theory in VASP, a plane-wave PAW code, using AM05, a GGA functional, with spin. DFT starts from a learned potential's guess (PET-MAD or PET-OMat) where that lies near the starting structure, and from the starting structure too where the guess goes far. A few collinear magnetic orders are tried wherever a moment survives, and the relaxation keeps the starting symmetry unless such an order lowers it. All this is at 0 K, for perfectly ordered crystals, without zero-point energy, spin–orbit coupling, a Hubbard U or long-range dispersion forces. VASP gives the energies, forces and stresses, and our own optimiser moves the atoms and the cell, with the stress corrected for the finite cutoff.", "caveats": ["Spin–orbit coupling, which is left out, may narrow this gap. In our tests on 266 insulators with bismuth, pooled over methods from PBE and r²SCAN to hybrids and G₀W₀, it took 0.45 eV off the gap in the median, and up to 1.7."]}, "structure": {"cell": {"a": 10.799}, "sites": [["Cs", "8c", 0.25, 0.25, 0.25], ["Ag", "4a", 0, 0, 0], ["Bi", "4b", 0.5, 0.5, 0.5], ["Cl", "24e", 0.2491, 0, 0]], "relaxed_in": "AM05", "starting_structure": "a measured one from the Crystallography Open Database", "before_relaxation": {"space_group": "Fm-3m", "cell": {"a": 10.793}, "sites": [["Cs", "8c", 0.25, 0.25, 0.25], ["Ag", "4a", 0, 0, 0], ["Bi", "4b", 0.5, 0.5, 0.5], ["Cl", "24e", 0.2522, 0, 0]]}}, "values": {"volume_Å3_per_atom": 31.48, "density_g_per_cm3": 4.2, "band_gap_eV": 1.71, "least_direct_gap_eV": 2.71, "magnetic_order": "none"}, "measured": ["Measured at an unlisted temperature: a = 10.793 Å (Gao et al., RSC Advances, 2024; COD 7249637). The relaxed volume is 0.2% larger. In the measured cell, the relaxed fractional coordinates put every atom within 0.04 Å of its measured place."], "notes_on_the_results": {"notes": ["Relaxed Cs₂AgBiCl₆: space group Fm-3m, 10 atoms in the primitive cell, 31.48 Å³ per atom, 4.20 g/cm³", "Neighbours: Cs has 12 Cl at 3.82 Å [CsCl₁₂ cuboctahedron]. Ag has 6 Cl at 2.69 Å [AgCl₆ octahedron]. Bi has 6 Cl at 2.71 Å [BiCl₆ octahedron]. Cl has 1 Ag at 2.69 Å, 1 Bi at 2.71 Å (Ag–Cl–Bi 180°) and 4 Cs at 3.82 Å.", "Elemental Cl couldn't be calculated in AM05, so there is no formation energy.", "Magnetism: no moments survive from a start with parallel spins.", "Band gap (AM05): 1.71 eV, indirect, from X to L. The least direct gap is 2.71 eV, at a point near k = (0.75, 0.5, 0.25). Spin–orbit coupling, which is left out, may narrow this gap. In our tests on 266 insulators with bismuth, pooled over methods from PBE and r²SCAN to hybrids and G₀W₀, it took 0.45 eV off the gap in the median, and up to 1.7. Here k is in the reciprocal axes of the conventional cell."]}, "run_times": {"this_calculation": ["VASP, AM05 single point, 2 runs (10 atoms): 26 s (16 k-points, spin-polarised, light settings) and 46 s (4×4×4 k-mesh) on 16 vCPUs (AMD EPYC).", "The learned potential PET-OMat, finite-difference Hessian to precondition DFT's relaxation (10 atoms): 9 s on 4 vCPUs (AMD EPYC).", "VASP, AM05 relaxation (10 atoms, 16 k-points, 3 steps): 76 s on 16 vCPUs (AMD EPYC).", "VASP, AM05 single point with band energies (10 atoms, 3×3×3 k-mesh, bands at 49 k-points): 77 s on 16 vCPUs (Intel Xeon).", "Together these used 61 vCPU-minutes."]}}